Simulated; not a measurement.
{"formula": "Ag2AuGa", "space_group": "Pnma", "property": "orbital make-up of the electronic states", "method": {"name": "r²SCAN, with Löwdin's projections of the states", "program": "our DFT code", "known_error": "In our tests on 61 crystals, our DFT code and VASP agreed within 0.05 eV on a centre and 1 point on a share nine times in ten, but another choice of orbitals often changes a share by 10 to 60% of itself, and typically moves a centre by 0.1 eV, or by 0.3 for an early metal's d and 0.7 for a metal's p."}, "notes": ["Our DFT code projects the states on free atoms' orbitals, made orthogonal by Löwdin's method, and our own script averages over energy, so counts and shares are approximate.", "A shell's centre is the mean energy of the middle 80% of its filled states, over all its element's atoms, and its marks are the means around their 10% and 90% points. Its count includes its share of the bonds, so a formally empty shell has one too.", "Energies are from the Fermi level, and states are counted down to −12 eV, or −17 for Ga 4s and Ga 4p. A shell may have gaps between its marks, so its centre is a mean and needn't be a level. Weight in a distant band can pull a mark far out, and the centre too.", "Densities of states are of both spins, and are converged to about 5%, except beside narrow peaks and in dips. Those at the Fermi level are averaged over about 0.1 eV, so beside a steep edge they take in its tail.", "The rest of the states lies in shells that aren't named, such as most elements' outer s, or in no orbital, as between the atoms. Most metals' empty p shells aren't projected on, so their neighbours' counts and shares take in part of that weight.", "These states are calculated without spin–orbit coupling, which would split Au 5d."], "structure": {"cell": {"a": 5.839, "b": 9.399, "c": 5.143}, "sites": [["Ag", "8d", 0.1242, 0.0161, 0.2504], ["Au", "4c", 0.3634, 0.25, 0.0164], ["Ga", "4c", 0.4009, 0.25, 0.5207]], "relaxed_in": "r²SCAN", "starting_structure": "a calculated one from the Alexandria database"}, "values": {"filled_shells": {"Ag 4d": {"electrons_per_atom": 9.8, "centre_eV": -4.85, "lower_mark_eV": -6.2, "upper_mark_eV": -3.5}, "Au 5d": {"electrons_per_atom": 9.6, "centre_eV": -4.93, "lower_mark_eV": -6.4, "upper_mark_eV": -3.3}, "Ga 4s": {"electrons_per_atom": 1.5, "centre_eV": -6.31, "lower_mark_eV": -9.1, "upper_mark_eV": -1.3}, "Ga 4p": {"electrons_per_atom": 2.4, "centre_eV": -3.71, "lower_mark_eV": -6.9, "upper_mark_eV": -0.5}}, "states_at_the_fermi_level_per_eV_per_atom": 0.23, "mean_states_per_eV_per_atom_in_ranges_from_the_fermi_level": {"−1.5 to 0 eV": 0.28, "−0.3 to 0 eV": 0.27, "0 to 0.3 eV": 0.23, "0 to 1.5 eV": 0.27}, "shares_at_the_fermi_level_percent": {"Ga 4p": 42, "Ag 4d": 8, "Ga 4s": 8, "Au 5d": 6, "the rest": 35}, "states_at_the_fermi_level_per_eV_per_atom_of_its_element": {"Ag 4d": 0.039, "Au 5d": 0.059, "Ga 4s": 0.077, "Ga 4p": 0.39}}, "ground_state": {"method": "r²SCAN", "program": "our DFT code", "energy_above_hull_meV_per_atom": 47, "magnetic_order": "none"}, "notes_on_the_results": {"notes": ["Within 1.5 eV of the Fermi level the density of states, per eV and atom and averaged over about 0.1 eV, is highest (0.32) at +0.40 eV. Within 1.5 eV of the Fermi level it is lowest (0.22) at the upper end of that range."]}, "run_times": {"this_property": ["Our DFT code, r²SCAN single point with density of states (16 atoms, 168 k-points, 1,001-point k-mesh for the density of states): 26 s on 16 vCPUs (AMD EPYC)."]}}